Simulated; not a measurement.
{"formula": "ScZrTi", "space_group": "P-3m1", "property": "plasma frequency and Fermi velocity", "method": {"name": "r²SCAN", "program": "The DFT code and BoltzTraP2 26.3.1", "known_error": "In our tests on 28 metals, its plasma frequencies missed the measured ones by 13% in the median and were mostly too high, most of all in the magnets Fe and FeSn, at 1.7 and 2.6 times the measured."}, "notes": ["BoltzTraP2 interpolated the bands from 1117 irreducible k-points. The sums over the Fermi surface are at 300 K, without spin–orbit coupling. The plasma frequency is Drude's, unscreened. All electrons are taken to have one mean free path λ, which isn't calculated. Correlations that make electrons heavier are left out.", "These are the figures of the magnetic order that is given, and can change much with that order.", "The remaining notes are on the crystal's structure and ground state.", "r²SCAN can give a metal moments that are too large, or that the real one lacks, and can choose the wrong order."], "caution": "The crystal's structure or ground state is in some doubt; see the notes after the results.", "values": {"plasma_frequency_eV": 2.94, "rms_fermi_velocity_1e5_m_per_s": 3.07, "resistivity_times_mean_free_path_1e-16_ohm_m2": 18.6, "lowest_plasma_frequency_eV": 1.85, "highest_plasma_frequency_eV": 3.36, "resistivity_times_mean_free_path_along_best_axis_1e-16_ohm_m2": 14.5, "resistivity_times_mean_free_path_along_worst_axis_1e-16_ohm_m2": 41.9, "spin_polarisation_of_current_percent": 9}, "structure": {"cell": {"a": 3.165, "c": 15.057}, "sites": [["Sc", "2d", "1/3", "2/3", 0.0907], ["Zr", "2d", "1/3", "2/3", 0.7314], ["Ti", "2d", "1/3", "2/3", 0.4276]], "relaxed_in": "r²SCAN", "starting_structure": "a calculated one from the Alexandria database"}, "ground_state": {"method": "r²SCAN", "program": "dft", "energy_above_hull_meV_per_atom": 83, "magnetic_order": "ferromagnetic", "kind_of_order_is_decided_in_this_method": false}, "notes_on_the_results": {"notes": ["The plasma frequency is 3.36 eV in the ab plane and 1.85 along c, with a root mean square of 2.94.", "The resistivity times λ is 14.5 × 10⁻¹⁶ Ω m² in the ab plane and 41.9 along c, with a harmonic mean of 18.6.", "The mean plasma frequency is 2.17 eV for the majority spin and 1.99 eV for the minority spin, which add in squares. In these sums the two spins have 0.34 and 0.42 states per eV and atom, with root-mean-square velocities of 3.38 and 2.79 × 10⁵ m/s. With one relaxation time, the current's spin polarisation is 9%, in favour of the majority spin.", "The remaining notes are on the crystal's structure and ground state.", "The magnetic order is undecided, since the lowest states are too close to rank with confidence."]}, "run_times": {"this_property": ["r²SCAN single point with band energies, 7 runs (6 atoms, 882 k-points, spin-polarised): from 15 s (bands at 61 k-points) to 26 s (bands at 320 k-points) on 16 vCPUs (AMD EPYC), summing to 2.4 min.", "BoltzTraP2, band interpolation and Boltzmann transport, 4 runs (6 atoms): from 5 s (18 bands, 61 irreducible k-points) to 13 s (19 bands, 1,117 irreducible k-points) on 4 vCPUs (AMD EPYC), summing to 30 s.", "Together these used 40 vCPU-minutes."]}}